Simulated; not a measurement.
{"formula": "CaNi2Al8", "space_group": "Pbam", "property": "surface energy and work function", "of": {"face": "(0 1 0)", "termination": "Al, with CaAl at 0.94 Å beneath it as cut"}, "method": {"name": "r²SCAN on a slab", "program": "dft", "known_error": "In our r²SCAN tests, work functions were 0.2 eV too low on average and up to 0.7 (37 faces of 16 crystals), and five elements' mean surface energies within 21% of measurement; compounds' are untested."}, "notes": ["The slab has no spin, so any moment that Ni would take up at the face is left out.", "The surface stress is rough: in our test on one face of a metal, it went from 0.8 to 1.9 N/m with the mesh and the thickness.", "The cut parts a slightly buckled plane of atoms, and a face that ends in the whole plane can have very different values.", "The cut breaks 24.4 Al–Al (2.79 to 3.14 Å), 20.3 Ca–Al (3.13 to 3.37 Å) and 4.1 Ni–Al (2.37 Å) bonds per nm², for the two new faces together.", "The slab is bare and stoichiometric. A learned potential (PET-OMat) chose its cut and starting positions, from which r²SCAN relaxed it. A reconstruction may have been missed, and no other thickness was tried."], "values": {"surface_energy_J_per_m2": 1.12, "work_function_eV": 4.06, "tensile_surface_stress_averaged_over_directions_N_per_m": 1.5, "outer_atoms_move_out_from_slab_middle_A": {"Al": -0.01}}, "structure": {"cell": {"a": 12.485, "b": 14.393, "c": 3.947}, "sites": [["Ca", "4g", 0.1593, 0.1824, 0], ["Ni", "4g", 0.0354, 0.5939, 0], ["Ni", "4g", 0.1542, 0.9038, 0], ["Al", "2a", 0, 0, 0], ["Al", "2d", 0, 0.5, 0.5], ["Al", "4g", 0.0982, 0.7464, 0], ["Al", "4g", 0.1589, 0.4552, 0], ["Al", "4h", 0.0252, 0.8678, 0.5], ["Al", "4h", 0.0473, 0.3205, 0.5], ["Al", "4h", 0.1614, 0.6195, 0.5], ["Al", "4h", 0.1667, 0.0106, 0.5], ["Al", "4h", 0.2378, 0.8273, 0.5]], "relaxed_in": "r²SCAN", "starting_structure": "a calculated one from the Materials Project", "slab": {"atoms": 44, "thickness_A": 14.4, "surface_cell": {"a": 3.95, "b": 12.48, "gamma": 90.0}}}, "ground_state": {"method": "r²SCAN", "program": "dft", "energy_above_hull_meV_per_atom": 0, "magnetic_order": "none"}, "run_times": {"this_property": ["The learned potential PET-OMat, first guess at the structure, which DFT may not use (44 atoms): 16 s on 4 vCPUs (AMD EPYC).", "The learned potential PET-OMat, screening and relaxations of candidate slabs, 4 runs: from 55 s (at most 112 atoms, 1 face) to 3.6 min (at most 200 atoms, 8 faces) on 16 vCPUs, summing to 7.6 min.", "r²SCAN relaxation in a fixed cell, 4 runs (cell with vacuum, 5 steps): from 53 s (44 atoms, 30 k-points) to 3.6 min (88 atoms, 20 k-points) on 16 vCPUs (AMD EPYC), summing to 8.6 min.", "r²SCAN single point, 7 runs: from 41 s (44 atoms, 350 k-points) to 2.6 min (88 atoms, 42 k-points, cell with vacuum) on 16 vCPUs (AMD EPYC), summing to 11 min.", "Together these used 7.2 vCPU-hours.", "These runs were for 4 cuts of its faces together."]}}